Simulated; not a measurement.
{"formula": "MgCdGeCl6", "space_group": "P4_2nm", "property": "orbital make-up of the electronic states", "method": {"name": "r²SCAN+rVV10, with Löwdin's projections of the states", "program": "our DFT code", "known_error": "In our tests on 61 crystals, our DFT code and VASP agreed within 0.05 eV on a centre and 1 point on a share nine times in ten, but another choice of orbitals often changes a share by 10 to 60% of itself, and typically moves a centre by 0.1 eV, or by 0.3 for an early metal's d and 0.7 for a metal's p."}, "notes": ["Our DFT code projects the states on free atoms' orbitals, made orthogonal by Löwdin's method, and our own script averages over energy, so counts and shares are approximate.", "A shell's centre is the mean energy of the middle 80% of its filled states, over all its element's atoms, and its marks are the means around their 10% and 90% points. Its count includes its share of the bonds, so a formally empty shell has one too.", "In our tests against measurement (in arXiv:1505.05245 and arXiv:2007.11150), r²SCAN put the d states of Zn and Cd 1.6 to 3.2 eV too high.", "Energies are from the valence-band top, and states are counted down to −17 eV. A shell may have gaps between its marks, so its centre is a mean and needn't be a level. Weight in a distant band can pull a mark far out, and the centre too.", "The shares of the highest filled and the lowest empty state are means over any states that are degenerate with them. Those within 0.3 eV can differ, since a flatter band nearby can outweigh that state.", "The remaining notes are on the crystal's structure and ground state.", "The gap of a halide in r²SCAN+rVV10 is typically 25 to 35% too narrow, by our tests."], "caution": "Some of these results are doubtful; see the notes after them.", "values": {"filled_shells": {"Cd 4d": {"electrons_per_atom": 10.0, "centre_eV": -7.53, "lower_mark_eV": -7.7, "upper_mark_eV": -6.9}, "Ge 4s": {"electrons_per_atom": 2.0, "centre_eV": -5.48, "lower_mark_eV": -9.3, "upper_mark_eV": -0.1}, "Ge 4p": {"electrons_per_atom": 1.5, "centre_eV": null, "lower_mark_eV": null, "upper_mark_eV": -2.5}, "Cl 3p": {"electrons_per_atom": 5.6, "centre_eV": -2.46, "lower_mark_eV": -4.4, "upper_mark_eV": -1.2}}, "shares_within_0.3_eV_of_the_valence_band_top_percent": {"Cl 3p": 69, "Ge 4s": 27, "Cd 4d": 1, "the rest": 3}, "shares_within_0.3_eV_of_the_conduction_band_bottom_percent": {"Ge 4p": 34, "Cl 3p": 16, "the rest": 50}, "shares_of_the_highest_filled_state_percent": {"Cl 3p": 70, "Ge 4s": 28, "the rest": 2}, "shares_of_the_lowest_empty_state_percent": {"Ge 4p": 35, "Cl 3p": 14, "the rest": 51}}, "structure": {"cell": {"a": 6.116, "c": 11.626}, "sites": [["Mg", "2a", 0, 0, 0], ["Cd", "2a", 0, 0, 0.3342], ["Ge", "2a", 0, 0, 0.6677], ["Cl", "4c", 0.1923, 0.1923, 0.1608], ["Cl", "4c", 0.1944, 0.1944, 0.8412], ["Cl", "4c", 0.2079, 0.2079, 0.4974]], "relaxed_in": "r²SCAN+rVV10", "starting_structure": "a calculated one from the Alexandria database"}, "ground_state": {"method": "r²SCAN+rVV10", "program": "our DFT code", "energy_above_hull_meV_per_atom": 55, "magnetic_order": "none"}, "notes_on_the_results": {"notes": ["Part of Ge 4p lies far down, among the s bands, which pull its lower mark down to −14.8 eV, and can pull its centre too, which comes out at −5.33 eV, so neither is given as a value.", "The rest of the states lies in shells that aren't named, such as most elements' outer s, or in no orbital, as between the atoms. At the conduction-band bottom it is so large that the named shells are a poor description. Most metals' empty p shells aren't projected on, so their neighbours' counts and shares take in part of that weight."]}, "run_times": {"this_property": ["Our DFT code, r²SCAN+rVV10 single point with density of states (18 atoms, 48 k-points, 405-point k-mesh for the density of states): 20 s on 16 vCPUs (AMD EPYC)."]}}